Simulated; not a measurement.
{"formula": "NbCr2Pt8", "space_group": "Immm", "property": "altermagnetism and spin splitting", "method": {"name": "r²SCAN", "program": "dft", "known_error": "Its classing of a given order agreed with a second analysis for all 137 antiferromagnets in our tests, so it is as sure as the calculated order and structure."}, "notes": ["In the calculated order, spins are opposed in all of the Cr–Cr pairs at 3.81 Å and in none at 3.86 Å. The real crystal's pattern can be another.", "The values leave out spin–orbit coupling.", "The remaining notes are on the crystal's structure and ground state.", "r²SCAN puts the magnetic metals Cr, Fe and Co too low in energy beside many of their compounds, so one that has been made can seem unstable, most of all where that element is among its competing phases.", "r²SCAN can give a metal moments that are too large, or that the real one lacks, and can choose the wrong order."], "values": {"is_altermagnet": false, "largest_spin_moment_within_a_sphere_μB": 2.98}, "structure": {"cell": {"a": 3.86, "b": 7.703, "c": 11.723}, "sites": [["Nb", "2a", 0, 0, 0], ["Cr", "4i", 0, 0, 0.3376], ["Pt", "4h", 0, 0.2332, 0.5], ["Pt", "4j", 0.5, 0, 0.1633], ["Pt", "8l", 0, 0.2576, 0.1651]], "relaxed_in": "r²SCAN", "starting_structure": "a calculated one from the Alexandria database"}, "ground_state": {"method": "r²SCAN", "program": "dft", "energy_above_hull_meV_per_atom": 84, "magnetic_order": "antiferromagnetic"}, "notes_on_the_results": {"notes": ["It isn't an altermagnet, since a translation takes one spin's atoms to the other's, which makes the two spins' bands the same at every k-point. None of the orders that were searched is one."]}}